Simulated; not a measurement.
{"formula": "CuMg2GaSe4", "space_group": "I-42m", "property": "point defect", "of": {"defect": "Se vacancy"}, "method": {"name": "DD-RSH-CAM supercell at one k-point, with the atoms held where r²SCAN left them after a search in PBEsol, and corrected for its size", "program": "VASP 6.6.1, with our DFT code for the band gap and the permittivities, and pydefect 0.10.1 for the correction", "known_error": "Seven anion vacancies' levels were 0.2 eV from measured ones on average."}, "notes": ["Charges from +2 to −4 were calculated, in a supercell of 48 atoms whose images lie 10.8 Å apart. There, at one mean-value k-point, away from Γ, VASP relaxed 20 defect structures with PBEsol, and then, with r²SCAN, the best at each charge that the defect held. A relaxation stops, often at its first step in the second functional, once it is predicted to gain under 4 meV more in the first or 8 meV in the second, and that gain is counted. One that runs out of steps may have up to 50 meV left. The size correction (after Kumagai and Oba) uses a static permittivity of 8.4 to 8.6 by axis.", "The remaining notes are on the crystal's structure and ground state.", "r²SCAN puts Cu's and Ag's filled d levels too high, so such a compound's gap is typically 0.6 to 1.1 eV too narrow, and can close."], "values": {"host_band_gap_eV": 3.05, "stable_charges": [2, 0], "transition_levels": [{"charges": "+2/0", "above_valence_band_eV": 1.42, "below_conduction_band_eV": 1.63}]}, "structure": {"cell": {"a": 5.779, "c": 11.509}, "sites": [["Cu", "2a", 0, 0, 0], ["Mg", "4d", 0, 0.5, 0.25], ["Ga", "2b", 0, 0, 0.5], ["Se", "8i", 0.2481, 0.2481, 0.3837]], "relaxed_in": "r²SCAN", "starting_structure": "a calculated one, made by putting other elements into a structure from the Materials Project or the Crystallography Open Database and relaxing it with the learned potential PET-OMat"}, "ground_state": {"method": "r²SCAN", "program": "our DFT code", "energy_above_hull_meV_per_atom": 30, "magnetic_order": "none"}, "notes_on_the_results": {"notes": ["VASP then ran DD-RSH-CAM on six of the defect's structures and on the perfect cell, with the atoms held. Those are the states that were stable in r²SCAN or might become so, and the hybrid hasn't tested any other charge. The valence-band top is the perfect cell's highest level, moved by r²SCAN's step from its k-point to the true top, and the gap of 3.0 eV is DD-RSH-CAM's by our DFT code. DD-RSH-CAM's share of exact exchange falls from 100% at short range to 16% at long range, which is the inverse of the crystal's electronic permittivity, and is half way between at 0.4 Å. In our tests DD-RSH-CAM gives Cu₂O its measured gap, but makes those of CuCl, CuBr and CuI 0.5 to 0.8 eV too wide.", "As the Fermi level rises through the gap, the defect's charge goes from +2 to 0. (+2/0) lies 1.42 eV above the valence-band top and 1.63 eV below the conduction-band bottom. It takes more than one electron at once (negative U), and there the charge +1 lies 0.64 eV higher. No negative state was found to be stable in the gap (though the crossing (0/−1) lies only 0.04 eV inside the conduction band).", "Counting from the valence-band top, the study from r²SCAN's energies, in HSE06's gap of 2.2 eV, has (+2/0) at 0.79 eV. That puts (+2/0) 1.43 eV below HSE06's conduction-band bottom.", "At a charge of +2, its nearest Ga (at first 2.43 Å away) moves about 0.7 Å outwards, its nearest Cu (at first 2.46 Å away) moves about 0.65 Å outwards, and its 2 nearest Mg (at first 2.56 Å away) move about 0.65 Å outwards. At a charge of 0, its nearest Ga (at first 2.43 Å away) moves about 0.55 Å inwards, its nearest Cu (at first 2.46 Å away) moves about 0.65 Å outwards, and its 2 nearest Mg (at first 2.56 Å away) move about 0.2 Å inwards."]}, "run_times": {"this_property": ["Our DFT code, r²SCAN DFPT permittivity and Born charges with their ground state (8 atoms, 147 k-points, further k-points of its own for the field's response): 74 s on 4 vCPUs (AMD EPYC 9R45).", "Our DFT code, RPA@r²SCAN dielectric matrix at one q-point with its ground state (8 atoms, 4 k-points, 802 empty bands, 150 eV screening cutoff): 15 s on 16 vCPUs (AMD EPYC).", "Our DFT code, DD-RSH-CAM single point (8 atoms, 75 k-points): 42 s on 16 vCPUs (AMD EPYC).", "Our DFT code, DD-RSH-CAM's screened stand-in single point with band energies (8 atoms, 75 k-points, bands at 2 k-points): 60 s on 16 vCPUs (AMD EPYC).", "Our DFT code, r²SCAN single point (8 atoms, 75 k-points): 12 s on 4 vCPUs (Intel Xeon Platinum 8488C).", "Our DFT code, HSE06 single point with band energies (8 atoms, 75 k-points, bands at 2 k-points): 62 s on 16 vCPUs (AMD EPYC).", "Our DFT code, r²SCAN single point with band energies (8 atoms, 5×5×5 k-mesh, bands at 4 k-points): 7 s on 4 vCPUs (Intel Xeon 6975P-C).", "Our DFT code, r²SCAN DFPT Γ-point phonons, permittivity and Born charges with their ground state (8 atoms, 147 k-points, further k-points of its own for the field's response): 2.2 min on 4 vCPUs (Intel Xeon 6975P-C).", "pydefect, finite-size charge corrections, 29 runs: 1 to 3 s each on 4 vCPUs, summing to 57 s.", "Its runs, timed or not, include those on the perfect crystal, and the semilocal search for the defect's structures."]}}